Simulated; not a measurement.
{"material": "amorphous Hf₇₉Y₂₁ oxynitride with 46% N", "family": "amorphous high-κ oxides", "design": {"base": "Hf", "second": "Y", "second_percent": 21, "third": null, "third_percent": 0, "fourth": null, "fourth_percent": 0, "nitrogen": 46}, "nominal_atomic_percent": {"Hf": 31.09, "N": 27.89, "O": 32.75, "Y": 8.27}, "method": "The learned potential PET-MAD-S 1.6 cooled 6 melts of about 102 atoms (starting temperature 4400 to 4500 K) at 96 to 99 K/ps, with its pressure corrected to DFT's, to 45% of their starting temperature, and then to 300 K in a few ps. r²SCAN+rVV10 then relaxed each glass's atoms and volume at 0 K. Springs kept the hot anions from pairing. So fast a quench leaves more disorder than a real glass has, and the composition may really crystallise or unmix. VASP then calculated the cells in r²SCAN+rVV10 at one k-point, without spin. A cell counts as relaxed if no force is over 0.15 eV/Å. A learned potential proposes how the ions follow a strain or a field, and directions in which it slides are pinned. That can leave one cell's modulus a fifth too high. The moduli are Voigt's averages, an upper bound. Neighbours are counted within 1.32 times the cation's usual distance to its three nearest anions, and their means are over the cations. The mean bond length averages each kind of bond's median. The formation energy is from the elements' crystals and molecules, whose runs had their own cutoff and k-meshes, with no correction. The electrons' responses are plain r²SCAN's. The spectrum is of independent electrons on a finer mesh, with the empty bands raised by HSE06's shift. Tauc's line is fitted where α is 30,000 to 200,000 per cm, and no gap is given where it ends well below the cells' lowest transitions. The index is at 633 nm, from ε∞ in a finite field, with that spectrum's dispersion.", "check_against_measurements": {"summary": "Against measurements on dense films and bulk glasses of oxides and oxynitrides, this method's mean error, and its root-mean-square error in a change, were: density 1% low and 5% (45 cases); Young's modulus 18% low and 21% (29 cases); index 1% high and 3% (34 cases); dielectric constant κ 3% low and 37% (76 cases); Tauc gap 13% low and 23% (31 cases, and 1 with no value). Over amorphous materials of all sorts, they were 1% high and 2% for 50 bond lengths, and 1% high and 13% for 53 coordination numbers. No formation energy or thermal conductivity was compared.", "properties": {"density": {"bar": "met", "least_change_taken_as_resolved": "12%"}, "Young's modulus": {"bar": "missed, with an error in a change of 21% (23% among films), against a bar of 11% and 64% for predicting no change", "least_change_taken_as_resolved": "26%"}, "refractive index": {"bar": "missed, with an error in a change of 4.1% among films, against a bar of 3.5% and 19% for predicting no change", "least_change_taken_as_resolved": "7%"}, "dielectric constant κ": {"bar": "missed, with an error in a change of 37% (45% among films), against a bar of 15% and 90% for predicting no change", "least_change_taken_as_resolved": "57%"}, "Tauc gap": {"bar": "missed, with an error in a change of 23%, against a bar of 9% and 39% for predicting no change", "least_change_taken_as_resolved": "26%"}, "mean bond length": {"bar": "missed, with an error in a change of 2.7% among films, against a bar of 2% and 22% for predicting no change", "least_change_taken_as_resolved": "4%"}, "mean coordination number": {"bar": "missed, with an error in a change of 13% (15% among films), against a bar of 10% and 69% for predicting no change", "least_change_taken_as_resolved": "17%"}}}, "density_g_per_cm3": {"mean": 8.982, "standard_error": 0.057, "cells": 6}, "youngs_modulus_gpa": {"mean": 150.045, "standard_error": 4.89, "cells": 6}, "refractive_index": {"mean": 2.418, "standard_error": 0.012, "cells": 4}, "static_dielectric_constant": {"mean": 23.266, "standard_error": 0.673, "cells": 4}, "tauc_gap_ev": {"mean": 3.126, "standard_error": 0.042, "cells": 4}, "mean_coordination": {"mean": 5.925, "standard_error": 0.033, "cells": 6}, "mean_bond_length_angstrom": {"mean": 2.179, "standard_error": 0.002, "cells": 6}, "formation_energy_ev_per_atom": {"mean": -2.803, "standard_error": 0.014, "cells": 6}, "reuss_lower_bound_on_youngs_modulus_gpa": 134.771, "neighbours": {"Hf": {"N": {"number": 3.111, "median_distance_angstrom": 2.139}, "O": {"number": 2.716, "median_distance_angstrom": 2.125}}, "N": {"Hf": {"number": 3.476, "median_distance_angstrom": 2.139}, "Y": {"number": 0.659, "median_distance_angstrom": 2.373}}, "O": {"Hf": {"number": 2.58, "median_distance_angstrom": 2.125}, "Y": {"number": 1.015, "median_distance_angstrom": 2.326}}, "Y": {"N": {"number": 2.24, "median_distance_angstrom": 2.373}, "O": {"number": 4.06, "median_distance_angstrom": 2.326}}}, "spectrum": {"note": "Near and below the gap it includes the defect states that so fast a quench leaves.", "photon_energy_ev": [2.1, 2.6, 3.1, 3.6, 4.1, 4.6, 5.1, 5.6, 6.1], "epsilon_2": [0.0, 0.0, 0.03, 0.499, 1.57, 2.742, 3.849, 4.749, 5.413]}, "notes_on_the_results": {"remarks": ["HSE06's highest filled and lowest empty levels at Γ, which may be a defect's, lie 3.40, 3.10, 3.15, 3.00 eV apart in the cells. It puts the six levels on each side of the gap 0.77 eV further apart, on average, than r²SCAN does.", "Tauc's line is fitted to the cells' mean r²SCAN spectrum of independent electrons, raised by that much, where α is 30,000 to 200,000 cm⁻¹. α first reaches 10,000 cm⁻¹ at 3.35 eV and 100,000 cm⁻¹ at 4.05 eV.", "The cells' own indices are 2.448, 2.416, 2.419, 2.388, and those cells' mean density is 8.999 g/cm³."]}, "run_times": ["melt and quench on the learned potential PET-MAD-S 1.6 (with VASP's single points, to correct its pressure), 6 runs (99 to 104 atoms): 7,250 to 8,105 s each on 4 vCPUs (AMD EPYC).", "r²SCAN+rVV10 relaxation in VASP, 6 runs (99 to 104 atoms): 667 to 1,182 s each on 16 vCPUs (AMD EPYC, Intel Xeon).", "r²SCAN response to a field in VASP, 4 runs (99 to 104 atoms): 2,129 to 3,837 s each on 16 vCPUs (AMD EPYC).", "r²SCAN+rVV10 force constants in VASP, 4 runs (99 to 104 atoms): 770 to 1,781 s each on 16 vCPUs (AMD EPYC).", "r²SCAN+rVV10 elastic constants in VASP, 6 runs (99 to 104 atoms): 1,049 to 2,178 s each on 16 vCPUs (AMD EPYC, Intel Xeon).", "HSE06 levels in VASP, 4 runs (99 to 104 atoms): 260 to 481 s each on 16 vCPUs (AMD EPYC, Intel Xeon).", "r²SCAN optical spectrum in VASP, 4 runs (99 to 104 atoms): 528 to 1,149 s each on 16 vCPUs (AMD EPYC, Intel Xeon)."]}